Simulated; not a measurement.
{"formula": "SrRuZnGa2", "space_group": "P4/mmm", "property": "Bader charges", "method": {"name": "r²SCAN, with Bader's analysis of the density", "program": "our DFT code", "known_error": "In our tests on over 100 crystals, our DFT code's and VASP's mean charges of an element differed by 0.01 e in the median, and by about 0.3 e at most, in perchlorates, where our DFT code's match a calculation with all the electrons."}, "notes": ["A Bader charge is not an oxidation state: in a salt it's usually smaller, and in an alloy it also counts how the atoms share the space.", "Our own script averages the atoms' charges, and gives any maximum of the density on a bond between two like atoms of a non-metal or metalloid to those atoms.", "Electrons between the atoms, as in an electride, count as an atom's unless the density has a maximum there."], "values": {"mean_charges_e": {"Sr": 1.41, "Ru": -1.13, "Zn": -0.09, "Ga": -0.09}, "mean_basin_volumes_Å3": {"Sr": 20.6, "Ru": 22.8, "Zn": 21.0, "Ga": 22.7}}, "structure": {"cell": {"a": 4.748, "c": 4.871}, "sites": [["Sr", "1a", 0, 0, 0], ["Ru", "1d", 0.5, 0.5, 0.5], ["Zn", "1c", 0.5, 0.5, 0], ["Ga", "2e", 0, 0.5, 0.5]], "relaxed_in": "r²SCAN", "starting_structure": "a calculated one from the Alexandria database"}, "ground_state": {"method": "r²SCAN", "program": "our DFT code", "energy_above_hull_meV_per_atom": 0, "magnetic_order": "none"}, "run_times": {"this_property": ["Our DFT code, r²SCAN single point with Bader charges (5 atoms, 810 k-points): 13 s on 4 vCPUs (AMD EPYC)."]}}